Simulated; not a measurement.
{"formula": "TiRuCl6", "space_group": "P31m", "property": "band gap", "method": {"name": "HSE06, without phonons or spin–orbit coupling, but for the values that name the coupling", "program": "dft", "known_error": "In our tests on 13 compounds of Ru, Rh or Os without moments, to which it gave under 2.3 eV, HSE06's gap was always wider than the measured one, by 0.35 eV on average."}, "structure": {"cell": {"a": 6.127, "c": 5.709}, "sites": [["Ti", "1a", 0, 0, 0], ["Ru", "1a", 0, 0, 0.4616], ["Cl", "3c", 0.3005, 0, 0.7244], ["Cl", "3c", 0.6814, 0, 0.2237]], "relaxed_in": "r²SCAN+U+rVV10 (U = 1.4 eV on Ti)", "starting_structure": "a guess, made by putting other elements into another crystal's structure, and relaxing or resizing it with learned potentials"}, "values": {"band_gap_eV": 2.24, "gap_type": "indirect", "valence_top_at": "M", "conduction_bottom_at": "A", "least_direct_gap_eV": 2.31, "least_direct_gap_at": "A", "band_gap_with_spin_orbit_eV": 2.23}, "ground_state": {"method": "r²SCAN+U+rVV10", "program": "dft", "energy_above_hull_meV_per_atom": 0, "band_gap_eV": 1.21, "magnetic_order": "none"}, "notes_on_the_results": {"notes": ["The gap with spin–orbit coupling is HSE06's, less the 0.01 eV that the coupling takes from the gap in r²SCAN on this structure."]}, "run_times": {"this_property": ["HSE06 single point with band energies (8 atoms, 96 k-points, bands at 2 k-points): 44 s on 16 vCPUs (Intel Xeon).", "r²SCAN single point, 2 runs (8 atoms): 9 s (252 k-points) and 10 s (4×4×4 k-mesh) on 4 vCPUs.", "r²SCAN single point with band energies, 2 runs (8 atoms, 4×4×4 k-mesh): 9 s (bands at 14 k-points) and 14 s (bands at 56 k-points) on 4 vCPUs (Intel Xeon).", "r²SCAN+SOC single point with band energies (8 atoms, 4×4×4 k-mesh, with a search for the band edges over many further k-points): 11 s on 16 vCPUs (Intel Xeon).", "Together these used 17 vCPU-minutes.", "Of these, the runs added for a hybrid functional (methods run: HSE06) used 12 vCPU-minutes.", "Of these, the runs added for a study of the band edges with spin–orbit coupling (methods run: r²SCAN, r²SCAN+SOC) used 5.7 vCPU-minutes.", "A calculation may also rest on runs that weren't added for it."]}}